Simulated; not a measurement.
{"series": "H in the N vacancy → the vacancy + H on a nearby anion, in a cell of charge +2, at the vacancy that N248 leaves in a stack of Si₃N₄ on the polar faces of Al₀.₂₅Ga₀.₇₅N, and in stacks of the same bonding, by the channel's share of Al", "what_changes": "the channel's share of Al", "about": "These values are gathered from the members' own records, and the series may have further members that aren't given here. A pair of members is compared in the methods that have both. The methods disagree on it if two put it in opposite orders, each by more than any stated margin, and it's otherwise too close to tell if one is within that margin. Signs are counted likewise. A percentage is null where the mean size is within the margin. Agreement between methods doesn't show that they're right.", "quantities": [{"quantity": "the barrier from the start, in eV", "methods_and_checks": ["Plane-wave PAW DFT, with waves that fade out about a cutoff of 510 eV and end at 561, the one k-point (¼, ¼, ¼) and 0.01 eV of Gaussian smearing. A learned potential proposed each route, and r²SCAN and HSE06 each relaxed its ends and its elastic band, unless a member's note says otherwise. The other hybrids are single points on HSE06's path, and the other functionals on r²SCAN's. Each member has its own lowest route, so the partner atoms can differ, as well as what the series changes. A route has a start and an end. Each is this route's own local minimum, with the reactants or the products side by side, and their lowest form can lie well under it. Against 10 measured activation energies of H₂'s reaction with dangling bonds and of the H's loss, with zero-point terms, HSE06 was 0.35 eV off on average (16% of their size). That missed our marks, but beat predicting no change between like cases. The others' mean misses were: HISS 0.36 eV (17%), r²SCAN 0.39 eV (18%). At the Si and Ge of a channel, its barriers counted from H₂ in the gas were on average 0.33 eV too low (21%), and its energies to free an H atom 0.48 eV too high (18%). Some of the measured barriers count from H₂ dissolved in the oxide, which could move that first error by 0.1 eV (6%) either way. Those are all in Si, SiGe, SiC or SiO₂, and no other material's, passivant's or step's energy was checked."], "members": [{"member": "0%: a vacancy of N, with GaN", "note": "The two paths differ in whether Si219–N246 changes, so some of the functionals' spread may come from that.", "HSE06": 3.11, "HISS": 3.28, "r²SCAN": 3.05}, {"member": "25%: a vacancy of N, with Al₀.₂₅Ga₀.₇₅N", "note": "The two paths differ in whether Si219–N246 changes, so some of the functionals' spread may come from that.", "HSE06": 3.13, "HISS": 3.3, "r²SCAN": 3.06}], "agreement": {"margin": 0.05, "all methods": {"on_each_member's_sign": {"agree": 2, "disagree": 0}, "on_each_pair's_order": {"agree": 0, "disagree": 0, "too_close_to_tell": 1}}, "HISS against HSE06": {"on_each_member's_sign": {"agree": 2, "disagree": 0}, "on_each_pair's_order": {"agree": 0, "disagree": 0, "too_close_to_tell": 1}, "mean_difference": 0.17, "mean_absolute_difference_as_percent_of_the_mean_size": 5.4, "mean_absolute_difference_in_changes_between_members_as_percent_of_their_mean_size": null}, "r²SCAN against HSE06": {"on_each_member's_sign": {"agree": 2, "disagree": 0}, "on_each_pair's_order": {"agree": 0, "disagree": 0, "too_close_to_tell": 1}, "mean_difference": -0.065, "mean_absolute_difference_as_percent_of_the_mean_size": 2.1, "mean_absolute_difference_in_changes_between_members_as_percent_of_their_mean_size": null}}}, {"quantity": "the reverse barrier, in eV", "methods_and_checks": ["Plane-wave PAW DFT, with waves that fade out about a cutoff of 510 eV and end at 561, the one k-point (¼, ¼, ¼) and 0.01 eV of Gaussian smearing. A learned potential proposed each route, and r²SCAN and HSE06 each relaxed its ends and its elastic band, unless a member's note says otherwise. The other hybrids are single points on HSE06's path, and the other functionals on r²SCAN's. Each member has its own lowest route, so the partner atoms can differ, as well as what the series changes. A route has a start and an end. Each is this route's own local minimum, with the reactants or the products side by side, and their lowest form can lie well under it. Against 10 measured activation energies of H₂'s reaction with dangling bonds and of the H's loss, with zero-point terms, HSE06 was 0.35 eV off on average (16% of their size). That missed our marks, but beat predicting no change between like cases. The others' mean misses were: HISS 0.36 eV (17%), r²SCAN 0.39 eV (18%). At the Si and Ge of a channel, its barriers counted from H₂ in the gas were on average 0.33 eV too low (21%), and its energies to free an H atom 0.48 eV too high (18%). Some of the measured barriers count from H₂ dissolved in the oxide, which could move that first error by 0.1 eV (6%) either way. Those are all in Si, SiGe, SiC or SiO₂, and no other material's, passivant's or step's energy was checked."], "members": [{"member": "0%: a vacancy of N, with GaN", "note": "The two paths differ in whether Si219–N246 changes, so some of the functionals' spread may come from that.", "HSE06": 1.34, "HISS": 1.41, "r²SCAN": 1.2}, {"member": "25%: a vacancy of N, with Al₀.₂₅Ga₀.₇₅N", "note": "The two paths differ in whether Si219–N246 changes, so some of the functionals' spread may come from that.", "HSE06": 1.35, "HISS": 1.42, "r²SCAN": 1.21}], "agreement": {"margin": 0.05, "all methods": {"on_each_member's_sign": {"agree": 2, "disagree": 0}, "on_each_pair's_order": {"agree": 0, "disagree": 0, "too_close_to_tell": 1}}, "HISS against HSE06": {"on_each_member's_sign": {"agree": 2, "disagree": 0}, "on_each_pair's_order": {"agree": 0, "disagree": 0, "too_close_to_tell": 1}, "mean_difference": 0.07, "mean_absolute_difference_as_percent_of_the_mean_size": 5.2, "mean_absolute_difference_in_changes_between_members_as_percent_of_their_mean_size": null}, "r²SCAN against HSE06": {"on_each_member's_sign": {"agree": 2, "disagree": 0}, "on_each_pair's_order": {"agree": 0, "disagree": 0, "too_close_to_tell": 1}, "mean_difference": -0.14, "mean_absolute_difference_as_percent_of_the_mean_size": 10.4, "mean_absolute_difference_in_changes_between_members_as_percent_of_their_mean_size": null}}}, {"quantity": "the reaction energy, in eV", "methods_and_checks": ["Plane-wave PAW DFT, with waves that fade out about a cutoff of 510 eV and end at 561, the one k-point (¼, ¼, ¼) and 0.01 eV of Gaussian smearing. A learned potential proposed each route, and r²SCAN and HSE06 each relaxed its ends and its elastic band, unless a member's note says otherwise. The other hybrids are single points on HSE06's path, and the other functionals on r²SCAN's. Each member has its own lowest route, so the partner atoms can differ, as well as what the series changes. A route has a start and an end. Each is this route's own local minimum, with the reactants or the products side by side, and their lowest form can lie well under it. Against 10 measured activation energies of H₂'s reaction with dangling bonds and of the H's loss, with zero-point terms, HSE06 was 0.35 eV off on average (16% of their size). That missed our marks, but beat predicting no change between like cases. The others' mean misses were: HISS 0.36 eV (17%), r²SCAN 0.39 eV (18%). At the Si and Ge of a channel, its barriers counted from H₂ in the gas were on average 0.33 eV too low (21%), and its energies to free an H atom 0.48 eV too high (18%). Some of the measured barriers count from H₂ dissolved in the oxide, which could move that first error by 0.1 eV (6%) either way. Those are all in Si, SiGe, SiC or SiO₂, and no other material's, passivant's or step's energy was checked."], "members": [{"member": "0%: a vacancy of N, with GaN", "note": "The two paths differ in whether Si219–N246 changes, so some of the functionals' spread may come from that.", "HSE06": 1.77, "HISS": 1.87, "r²SCAN": 1.85}, {"member": "25%: a vacancy of N, with Al₀.₂₅Ga₀.₇₅N", "note": "The two paths differ in whether Si219–N246 changes, so some of the functionals' spread may come from that.", "HSE06": 1.77, "HISS": 1.88, "r²SCAN": 1.86}], "agreement": {"margin": 0.05, "all methods": {"on_each_member's_sign": {"agree": 2, "disagree": 0}, "on_each_pair's_order": {"agree": 0, "disagree": 0, "too_close_to_tell": 1}}, "HISS against HSE06": {"on_each_member's_sign": {"agree": 2, "disagree": 0}, "on_each_pair's_order": {"agree": 0, "disagree": 0, "too_close_to_tell": 1}, "mean_difference": 0.105, "mean_absolute_difference_as_percent_of_the_mean_size": 5.9, "mean_absolute_difference_in_changes_between_members_as_percent_of_their_mean_size": null}, "r²SCAN against HSE06": {"on_each_member's_sign": {"agree": 2, "disagree": 0}, "on_each_pair's_order": {"agree": 0, "disagree": 0, "too_close_to_tell": 1}, "mean_difference": 0.085, "mean_absolute_difference_as_percent_of_the_mean_size": 4.8, "mean_absolute_difference_in_changes_between_members_as_percent_of_their_mean_size": null}}}]}